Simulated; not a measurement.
{"formula": "Ni9GaSi2", "space_group": "P4/mmm", "property": "magnetic moments under pressure", "method": {"name": "r²SCAN, from cells of slightly less and more volume with the shape and atoms relaxed, at 0 K", "program": "dft", "known_error": "In our tests of r²SCAN on three strongly magnetic metals, the net moment's fall with pressure was within 12% of the measured one in two of them, but three times too small in YFe₂, and in 29 crystals whose d ln m/d ln V was 1 or more, another meta-GGA found no magnetic order in half, and typically differed by a factor of two in the rest."}, "caution": "The crystal's structure or ground state is in some doubt; see the notes after the results.", "values": {"log_moment_slope_with_log_volume": 1.28, "hydrostatic_bulk_modulus_GPa": 227}, "structure": {"cell": {"a": 3.49, "c": 10.467}, "sites": [["Ni", "1a", 0, 0, 0], ["Ni", "2e", 0, 0.5, 0.5], ["Ni", "2g", 0, 0, 0.3367], ["Ni", "4i", 0, 0.5, 0.1731], ["Ga", "1c", 0.5, 0.5, 0], ["Si", "2h", 0.5, 0.5, 0.3336]], "relaxed_in": "r²SCAN", "starting_structure": "a calculated one from the Alexandria database"}, "ground_state": {"method": "r²SCAN", "program": "dft", "energy_above_hull_meV_per_atom": 0, "magnetic_order": "ferromagnetic"}, "notes_on_the_results": {"notes": ["With 2% less and more volume (steps of 0.02 in ln V), and the shape and atoms relaxed, in the same magnetic order, the pressure changes by +4.75 and −4.31 GPa, which is a bulk modulus of 227 GPa. Each 1% of volume changes a by 0.33% and c by 0.33%.", "The integral of the spin density's size, which is 0.19 μB per atom, changes by −2.49% when squeezed and by +2.64% when stretched, so d ln m/d ln V is 1.28. The net moment changes by −0.024 and +0.026 μB per formula unit.", "The remaining notes are on the crystal's structure and ground state.", "DFT often gives a metal weak moments that the real one lacks, so this one's may not be real."]}, "run_times": {"this_property": ["r²SCAN relaxation in a fixed cell, 7 runs (12 atoms, 726 k-points, spin-polarised): from 17 s (1 step) to 42 s (3 steps) on 16 vCPUs (AMD EPYC), summing to 3.5 min."]}}